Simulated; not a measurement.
{"step": "CH3C(CH)N* → CH3C(C)N* + H*", "face": "Mo(321)", "about": "Part of a network of reactions for the thermal atomic layer deposition of Mo on itself. The slab was cut from the crystal at rev-vdW-DF2's lattice (a = 3.149 Å), and is 8.2 Å thick, with its lowest 45% of atoms held. It has narrow (110) terraces, between close-packed steps. In rev-vdW-DF2's tests of this slab with Cl, CO and an adatom, a finer k-mesh than the energies' moved an energy of adsorption by up to 0.02 eV (0.9%), a wider cell (where the site was the same) by 0.010 eV (0.5%), and more held layers by 0.007 eV (0.4%), where the percentages are of those energies' mean size.", "method": "Plane-wave PAW DFT in our DFT code. rev-vdW-DF2 made the structures and vibrations, from starts that learned potentials proposed, and r²SCAN+rVV10, optB88-vdW and RPBE are single points on those structures. optB88-vdW is close kin to rev-vdW-DF2, so their agreement shows little, and RPBE has no dispersion, so it binds large fragments too weakly. A star marks what is adsorbed. Each fragment is alone in its cell on a clean face, where a film that grows is crowded and rough. Energies are electronic, with no zero-point energy unless they say so. The slab is Mo66, with its lowest 30 atoms held, in a cell of 1.11 nm² by 25 Å, with a dipole correction. Its k-mesh is 2×2 shifted for structures and 3×3 for energies, which are extrapolated from a Gaussian smearing of 0.2 eV. Each energy had a search for lower electronic states. rev-vdW-DF2's also tested for a magnet, and the other methods have spin only where it found one. Wavenumbers are with the slab held still, so by the reduced mass the stretch of a bond to one of its atoms is too low, by up to about half where that atom is much the lighter. Reactants and products are each at their lowest found, and apart, from runs that aren't among those timed here. Atoms count as bonded within 1.22 times the sum of their covalent radii plus 0.1 Å, and hollows of different stacking aren't told apart.", "search": "The learned potential PET-MAD began 18 scans and 40 guesses with the bonds half made, and refined the lowest, which it also tried at 24 other places. Another learned potential climbed from 32 copies of the lowest tops. DFT tried 2 of the lowest paths, and a lower one may exist. Moves between sites and conformers are taken to be faster than the step. One calculator jumped between all these structures, which is the likely cause of any warning on its trajectory's energy.", "known_errors": ["Against 15 barriers of small molecules on Ru, Rh, Ir and NiAl, derived from measurements (three are those of functionals that match molecular beams, one of them RPBE), the mean absolute error was 0.41 eV (46% of the mean size) in rev-vdW-DF2, 0.50 (55%) in r²SCAN+rVV10, 0.35 (39%) in optB88-vdW and 0.16 (18%) in RPBE. On average rev-vdW-DF2 put the 7 from the gas 0.56 eV (77%) too low, the 5 splittings on the surface 0.29 eV (31%) too low and the 3 recombinations 0.28 eV (22%) too high. In rev-vdW-DF2, 29 differences between them of over 0.2 eV (0.87 on average) were 58% off, and 86% had the right sign. So rev-vdW-DF2 missed our pass mark (0.2 eV and 25%, with differences under 50% off and 85% right in sign). RPBE met it. Trends between faces are barely tested. No measured case had a halogen, a precursor or a large ligand, or was on Mo or a silicide.", "A random 162 steps were searched again on PET-MAD alone, about three times as hard and from another seed. In rev-vdW-DF2 its top was over 0.1 eV lower (about 14% of a typical barrier) in 24, and that much higher in 11. Only 10 of the lower ones were converged saddles that lead to the products, and those were at most 0.5 eV lower.", "As a test of the program alone, VASP made r²SCAN+rVV10 single points on the same structures for 1099 steps of smaller fragments without spin. Its barriers differed from our DFT code's by a mean 0.004 eV (0.6% of their mean size), and by at most 0.03."], "outcome": "The top is a saddle that was converged on DFT's forces, with a negative curvature along its mode. DFT relaxations from its two sides gave the structures before and after it. Those could stop at 0.05 eV/Å, so either may be a shelf and no true minimum.", "top_above_the_reactants_eV": {"rev-vdW-DF2": 0.76, "r²SCAN+rVV10": 0.75, "optB88-vdW": 0.9, "RPBE": 0.72, "range": "0.18 eV, 23% of their mean size (0.15 eV without RPBE)"}, "reaction_energy_eV": {"rev-vdW-DF2": -0.27, "r²SCAN+rVV10": -0.37, "optB88-vdW": -0.19, "RPBE": -0.37, "range": "0.18 eV, 60% of their mean size (0.18 eV without RPBE)", "signs": "agree"}, "rates": {"about": "By transition-state theory, at kT/h over the highest in free energy of the top and the two sides, with no tunnelling, diffusion or count of equivalent paths. Where two fragments meet, a constant is per site, and is to be multiplied by both coverages. The adsorbate's atoms vibrate harmonically on a rigid slab, with imaginary modes and those under 50 cm⁻¹ raised to that, which understates the entropy of what is loosely bound.", "°C": [200, 300, 400], "forward": {"rev-vdW-DF2_zero_point_change_to_the_top_eV": -0.16, "rev-vdW-DF2_prefactor_over_the_top_at_300_°C_per_s": "4.5e+12", "log10_rate_constant_per_s": {"rev-vdW-DF2": [6.2, 7.4, 8.2], "r²SCAN+rVV10": [6.3, 7.5, 8.3], "optB88-vdW": [4.7, 6.2, 7.2], "RPBE": [6.6, 7.7, 8.5], "range": [1.9, 1.5, 1.3], "range_without_RPBE": [1.6, 1.3, 1.1]}}, "backward": {"rev-vdW-DF2_zero_point_change_to_the_top_eV": -0.04, "rev-vdW-DF2_prefactor_over_the_top_at_300_°C_per_s": "7.1e+12", "log10_rate_constant_per_s": {"rev-vdW-DF2": [2.2, 4.1, 5.4], "r²SCAN+rVV10": [1.2, 3.3, 4.8], "optB88-vdW": [1.5, 3.5, 5.0], "RPBE": [1.6, 3.6, 5.0], "range": [1.0, 0.8, 0.6], "range_without_RPBE": [1.0, 0.8, 0.6]}}}, "in_rev-vdW-DF2": {"apart": {"CH3C(CH)N*": "C to 2 Mo; N to 3 Mo", "CH3C(C)N*": "C to 4 Mo; C to 1 Mo; N to 2 Mo", "H*": "H to 2 Mo"}, "along_the_path": {"before": {"eV_against_the_top_on_the_structures_mesh": -0.15, "parting_C1–H2_Å": 1.18, "bonded": "C to 4 Mo; H to 1 Mo; C to 1 Mo; N to 2 Mo"}, "top": {"eV_against_the_top_on_the_structures_mesh": 0.0, "parting_C1–H2_Å": 1.49, "bonded": "C to 4 Mo; H to 2 Mo; C to 1 Mo; N to 2 Mo"}, "after": {"eV_against_the_top_on_the_structures_mesh": -0.65, "parting_C1–H2_Å": 2.47, "bonded": "C to 4 Mo; H to 3 Mo; C to 1 Mo; N to 2 Mo"}}, "at_the_top": {"bonds_to_the_slab_Å": {"C1–Mo(s)": [2.17, 2.19, 2.38, 2.41], "H2–Mo(s)": [1.87, 2.15], "C3–Mo(s)": [2.3], "N8–Mo(s)": [1.94, 2.2]}, "own_bonds_Å": {"C1–C3": 1.46, "C3–C4": 1.5, "C4–H5": 1.1, "C4–H6": 1.1, "C4–H7": 1.1, "C3–N8": 1.36}, "bader_charge_e": -1.64, "bader_charges_e": {"C1": -0.77, "H2": -0.15, "C3": 0.36, "C4": 0.03, "H5": 0.01, "H6": 0.03, "H7": 0.03, "N8": -1.18}, "work_function_eV": {"clean": 4.45, "with_it": 4.36}, "d_band_centre_of_the_bonded_atoms_when_clean_eV": -0.19, "largest_move_of_a_slab_atom_Å": 0.18, "wavenumbers_cm-1": "923i 105 161 196 241 256 300 351 484 550 610 679 873 971 991 1185 1278 1346 1415 1424 1504 2926 2990 3033", "structure_Å": "C1 0.00 0.00 0.25; H2 1.41 -0.48 0.34; C3 -0.59 -0.43 1.51; C4 0.18 -0.50 2.80; H5 1.23 -0.78 2.63; H6 -0.29 -1.22 3.49; H7 0.17 0.49 3.28; N8 -1.94 -0.62 1.48; Mo(s) 0.81 -1.41 -1.50; Mo(s) -1.24 0.52 -1.46; Mo(s) 1.67 1.08 -0.66; Mo(s) -1.16 -2.10 0.05; Mo(s) -3.31 -0.24 0.16"}}, "run_times": ["a search for a fragment's poses with the learned potential PET-MAD (74 atoms): 329 s on 16 vCPUs (AMD EPYC).", "a search for a step's saddles with the learned potential PET-MAD (74 atoms): 546 s on 16 vCPUs (Intel Xeon).", "rev-vdW-DF2 search for a saddle and its ends in our DFT code, with the learned potential PET-MAD choosing the steps (74 atoms): 662 s on 16 vCPUs (Intel Xeon).", "rev-vdW-DF2 relaxation of a slab in our DFT code (66 atoms): 29 s on 16 vCPUs (AMD EPYC).", "rev-vdW-DF2 single point on a slab in our DFT code, with a search for lower electronic states, 3 runs (66 to 74 atoms): 16 to 377 s each on 16 vCPUs (AMD EPYC).", "r²SCAN+rVV10 single point on a slab in our DFT code, with a search for lower electronic states, 2 runs (66 to 74 atoms): 117 to 366 s each on 16 vCPUs (AMD EPYC, Intel Xeon).", "optB88-vdW single point on a slab in our DFT code, with a search for lower electronic states, 2 runs (66 to 74 atoms): 36 to 145 s each on 16 vCPUs (AMD EPYC, Intel Xeon).", "RPBE single point on a slab in our DFT code, with a search for lower electronic states, 2 runs (66 to 74 atoms): 34 to 85 s each on 16 vCPUs (AMD EPYC, Intel Xeon).", "searches for saddles and their ends with a learned potential, and not DFT (74 atoms): 25 s on one shared H100.", "rev-vdW-DF2 force constants of an adsorbate by finite differences in our DFT code, 2 runs (74 atoms): 595 to 922 s each on 16 vCPUs (Intel Xeon)."]}